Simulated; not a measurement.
{"property": "XPS core-level shifts at a defect", "host": "wurtzite AlN", "formula": "AlN", "space_group": "P6_3mc", "defect": "Ca on a site of Al next to a vacancy of N", "symbol": "Ca_Al–v_N(+2)", "charge": 2, "series": ["Core-level shifts of Ca in wurtzite AlN", "Core-level shifts of the host's atoms around a guest on a site of Al next to a vacancy of N in wurtzite AlN"], "method": "Every value is calculated by DFT, and not measured, in the plane-wave PAW program VASP 6.6.1. The cell has 160 sites, on a lattice from r²SCAN in our DFT code, with one mean-value k-point, a cutoff of 410 eV and the PAW files Al_GW, Ca_sv and N. The start is the lowest state of this charge in an earlier search of many sites, shapes and spins, in r²SCAN and HSE06. Its relaxation is in the meta-GGA r²SCAN, as a closed shell. That state's bonds, charges and core levels are used to choose at most three atoms, within 5.5 Å of the defect. On that structure, r²SCAN, the screened hybrid HSE06 and the GGA PBEsol give each one's binding energy as the difference of two total energies (ΔSCF), without and with a whole core hole. Its electron leaves the cell, the valence electrons relax, and the atoms and the other core electrons are held. The hole has no spin, and there is no spin–orbit coupling. Such an energy holds a constant of the PAW file, so only its shift is given, from a reference in the same supercell. Our own code aligns each cell with the perfect one by its far atoms' core levels, and takes out the potential of a charged defect's images, as Kumagai and Oba's point charges (Phys. Rev. B 89, 195205) in the crystal's calculated static permittivity. Bader charges are from critic2, with the smooth valence density summed in the whole density's basins, so they can differ from all-electron ones. The warm-ups start from neutral atoms' density, which in a charged cell draws a harmless warning from VASP's mixer (BRMIX).", "definitions": "A positive shift is to a higher binding energy. It's that between two peaks of one sample, with one Fermi level, in the limit of few defects. A defect that moves the Fermi level also moves all the peaks together, which isn't counted. A charged defect's own potential is counted, with no screening by free carriers or by a nearby defect of the other sign. The initial-state part is from the Kohn–Sham core level in the ground state, and the screening part is the rest, which is negative where the electrons screen the hole better than at the reference. The final state is the one that an SCF with a closed shell reached, and there are no satellites, widths or intensities. Few atoms lie beside a dilute defect, so a shift doesn't show that its peak could be seen. A small v is a vacancy.", "lab_check": "This method missed its lab check, whose mark was a mean miss of 25%. On 36 shifts of a host's atom with one or two known bonds changed, r²SCAN's mean miss was 0.63 eV, or 56% of the measured shifts' mean size (59% in HSE06 and 52% in PBEsol). Of the 34 that were measured at 0.3 eV or more, it gave 33 the right sign and 1 almost no shift, but it gave the smaller shift of Si–H in silicon the wrong sign. All are lines of O, C, Si, Ge or As, so no metal's line was checked, and none was measured at a lone defect in a bulk crystal. They are of the same bond at a surface, at an interface or in a film, where its strain, screening and charge differ. Our shift was too large in 13 of the 14 where our defect was charged (mostly O–H), and too small in 15 of the 22 where it was neutral. On 6 shifts between two forms of a guest, mostly in heavily doped or implanted samples, r²SCAN's mean miss was 2.55 eV (89%), with every sign right. Most of that miss is from two shifts in SiO₂ between forms of opposite charge, which it made about 2.5 times too large.", "known_error": "In our tests in r²SCAN, a cell about twice as large moved 35 shifts at 16 charged defects by a mean 0.02 eV (1.5% of their mean size) and at most 0.08, and 12 shifts at 6 neutral ones by a mean 0.04 eV (6%) and at most 0.15, at a deep defect in silicon. A cutoff of 600 eV with harder PAW files for the light elements moved 20 shifts by a mean 0.01 eV (0.7%). Like atoms' core levels in the perfect cells differ by up to 0.04 eV, and mostly by under 0.01, so a shift of under 0.1 eV means little. Searching 61 defects again, with three times the random moves, found a lower state at 7 of their 183 stable charges (4%).", "notes": ["In our tests on a few gas molecules, the frozen core of this PAW file for Al put two Al 2p shifts a mean 0.15 eV (12%) off all-electron ΔSCF's in PySCF."], "lines": [{"line": "Ca 2p", "atom": "Ca1", "which": "the defect's own Ca", "neighbours_in_r²SCAN": "4 N at 2.21 to 2.86 Å", "Bader_charge_in_r²SCAN_e": 1.41, "against": "the line of Ca_Al(-1) in the same crystal", "shift_eV": {"r²SCAN": 2.84, "HSE06": 2.91, "PBEsol": 2.7}, "agreement_between_methods": "The three methods agree on the sign. They span 0.21 eV, or 7% of their mean size.", "parts_in_r²SCAN_eV": {"initial_state": 3.05, "screening": -0.21}, "alignment_and_images_included_in_r²SCAN_eV": 1.14, "reference_sites_in_r²SCAN": [{"neighbours": "4 N at 2.19 to 2.25 Å", "Bader_charge_e": 1.39}]}, {"line": "N 1s", "atom": "N2", "which": "the N whose bonds the defect changes most, or one of several such, which is on or near a site of its own, 2.2 Å from the nearest part of the defect", "neighbours_in_r²SCAN": "3 Al at 1.83 to 1.84 Å and 1 Ca at 2.21 Å", "Bader_charge_in_r²SCAN_e": -2.29, "against": "the line of N in the perfect crystal", "shift_eV": {"r²SCAN": -0.22, "HSE06": -0.23, "PBEsol": -0.15}, "agreement_between_methods": "The three methods agree on the sign. They span 0.08 eV, or 40% of their mean size.", "parts_in_r²SCAN_eV": {"initial_state": -0.11, "screening": -0.11}, "alignment_and_images_included_in_r²SCAN_eV": 0.72, "reference_sites_in_r²SCAN": [{"neighbours": "4 Al at 1.89 to 1.90 Å", "Bader_charge_e": -2.4}]}, {"line": "Al 2p", "atom": "Al7", "which": "the Al whose bonds the defect changes most, or one of several such, which is on or near a site of its own, 2.7 Å from the nearest part of the defect", "neighbours_in_r²SCAN": "4 N at 1.83 to 2.12 Å and 3 Al at 2.60 to 2.61 Å", "Bader_charge_in_r²SCAN_e": 2.36, "against": "the line of Al in the perfect crystal", "shift_eV": {"r²SCAN": 1.37, "HSE06": 1.41, "PBEsol": 1.32}, "agreement_between_methods": "The three methods agree on the sign. They span 0.09 eV, or 7% of their mean size.", "parts_in_r²SCAN_eV": {"initial_state": 1.39, "screening": -0.02}, "alignment_and_images_included_in_r²SCAN_eV": 0.72, "reference_sites_in_r²SCAN": [{"neighbours": "4 N at 1.89 to 1.90 Å", "Bader_charge_e": 2.4}]}], "structure_in_r²SCAN": {"shape": "One Ca lies 0.43 Å from a 4-fold site of Al, with 4 N at 2.21 to 2.86 Å. A 4-fold site of N is empty, 1.47 Å from the Ca. Of the host's other atoms, these have drawn together: Al–N from 3.08 to 2.12 Å.", "largest_force_eV_per_Å": 0.02, "triplet_above_the_closed_shell_at_this_structure_and_k_point_eV": 2.33, "nearest_and_most_shifted_atoms": {"columns": "atom, x, y and z (Å from the defect's middle), Bader charge (e), and initial-state shift (eV; Al 2p, Ca 2p and N 1s) from its own site in the perfect crystal, or for one of the defect's own atoms from its reference", "rows": ["Ca1 -0.615 0.362 0.185 +1.41 +3.05", "N2 -0.922 2.507 -0.251 -2.29 -0.11", "N3 -2.618 -0.463 -0.254 -2.29 -0.11", "N4 -0.908 0.521 2.443 -2.31 +0.02", "Al5 0.623 -2.644 0.566 +2.31 +1.75", "Al6 2.594 0.775 0.569 +2.31 +1.73", "Al7 0.618 -0.365 -2.860 +2.36 +1.39", "N8 -0.959 0.551 -2.651 -2.40 +1.30", "N9 0.617 -2.151 2.308 -2.39 +1.49", "N10 2.164 0.531 2.311 -2.39 +1.48", "Al11 -0.947 2.401 -2.091 +2.40 +0.47", "Al12 -2.550 -0.388 -2.094 +2.40 +0.48", "N13 2.191 0.552 -2.709 -2.40 +1.15", "N14 0.611 -2.188 -2.710 -2.40 +1.17", "N15 2.157 2.348 -0.198 -2.40 +1.42", "N16 -0.957 -3.056 -0.199 -2.40 +1.41", "N17 0.604 -0.359 -4.984 -2.44 +1.74"]}, "references": {"Ca_Al(-1)": "One Ca lies on a 4-fold site of Al, with 4 N at 2.19 to 2.25 Å."}, "primitive_cell_Å": ["3.1071 0.0000 0.0000", "-1.5536 2.6908 0.0000", "0.0000 0.0000 4.9789"], "supercell_matrix": [[-4, 0, 0], [1, -2, 2], [2, 5, 0]], "nearest_image_Å": 12.4}, "run_times": ["r²SCAN relaxation in VASP, with core levels and a triplet's single point, 2 runs (159 to 160 atoms): 696 to 1,117 s each on 16 vCPUs (AMD EPYC).", "r²SCAN relaxation of the perfect cell in VASP, with core levels (160 atoms): 205 s on 16 vCPUs (AMD EPYC).", "r²SCAN single point in VASP, and its Bader charges in critic2, 3 runs (159 to 160 atoms): 173 to 245 s each on 16 vCPUs (AMD EPYC).", "r²SCAN single points without a core hole and with each, in VASP, from a semilocal warm-up, 4 runs (159 to 160 atoms): 252 to 653 s each on 16 vCPUs (AMD EPYC).", "HSE06 single point without a core hole, in VASP, from a semilocal warm-up, 3 runs (159 to 160 atoms): 560 to 627 s each on 16 vCPUs (AMD EPYC, Intel Xeon).", "HSE06 single point with a core hole, in VASP, from a semilocal warm-up, 6 runs (159 to 160 atoms): 383 to 2,217 s each on 16 vCPUs (AMD EPYC, Intel Xeon).", "PBEsol single points without a core hole and with each, in VASP, from a semilocal warm-up, 4 runs (159 to 160 atoms): 89 to 430 s each on 16 vCPUs (AMD EPYC, Intel Xeon).", "PBEsol single point without a core hole, in VASP, from a semilocal warm-up (160 atoms): 59 s on 16 vCPUs (Intel Xeon)."]}